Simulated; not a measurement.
{"material": "amorphous SiO₂/largely crystalline HfO₂ with an oxide layer of 50% Ce and 50% Mg", "family": "dipole layers between amorphous silica and largely crystalline hafnia", "design": {"dopant": "Ce", "codopant": "Mg", "share": 50}, "added_cations_1e14_per_cm2": {"Ce": 3.63, "Mg": 3.63}, "method": "Learned potentials made this structure. NEP89 quenched the two films, and PET-MAD relaxed them, and then, with every mass set to 25 u, melted the middle of the stack at 5000 K, held it at 3200 K for 4.5 ps, cooled it to 1400 K in 9 ps and then to 100 K, and relaxed it. r²SCAN at 500 eV (PAW, Γ point, dipole correction) then relaxed it for up to 12 steps, towards 0.12 eV/Å. Atoms tagged 0 stayed where the potentials put them, and those tagged 2 moved as one body. The undoped stacks' and crystalline oxides' values were calculated beforehand in the DFT code, with the same PAW files. A threshold shift is the vacuum step of a blank, which is the same stack with a layer of HfO₂, less this stack's.", "check_against_measurements": "This method missed its check: for six elements, differences between mean shifts were 0.32 V off, where 0.25 was allowed and predicting no change gives 0.44. That supports a large change's direction, and not its size. The other quantities are unchecked. No measured shift was compared for Ce.", "limits": "There is no silicon channel, gate metal or fixed charge, and the layer was put at the interface by hand. The potentials have no explicit long-range electrostatics. PET-MAD's energies favour large dipoles more than r²SCAN's do, so it probably exaggerates differences between layers. The slab's free faces can set its gap. The melt's height is fixed by an assumed volume for each oxide, which the added thickness mostly repeats.", "note": "This is one small glass. Its step scatters from glass to glass by 0.6 to 1.2 V, depending on the layer, so only the mean of many is a prediction. A state's shares are as the DFT code divides it among the atoms, and another division would give other shares.", "zero_of_the_shifts": "The blank only adds HfO₂ to HfO₂, which should shift nothing, yet its vacuum step lies 0.26 ± 0.05 V from that of the stack with no layer, for an unknown cause. So the zero of these shifts is unsure by about that much, and those from the blank were mostly more negative than the measured ones.", "threshold_shift_of_all_cells_V": {"mean": -0.422, "standard_error": 0.064, "cells": 125, "mean_from_the_stack_with_no_layer": -0.147}, "r2SCAN": {"vacuum_step_hafnia_less_silica_eV": -0.15, "slab_gap_eV": 0.877, "highest_filled_state_shares": {"Si": 0.0, "O": 0.96, "Hf": 0.04, "Ce": 0.0, "Mg": 0.0}, "lowest_empty_state_shares": {"Si": 0.0, "O": 0.04, "Hf": 0.0, "Ce": 0.96, "Mg": 0.0}, "threshold_shift_V": -1.456, "largest_force_left_eV_per_angstrom": 0.465, "dopants": {"Ce": {"effective_coordination_number": 5.13, "oxygen_bond_angstrom": 2.224, "share_of_its_oxygens_on_Si": 0.52, "share_of_its_oxygens_on_Hf": 0.67}, "Mg": {"effective_coordination_number": 4.41, "oxygen_bond_angstrom": 2.038, "share_of_its_oxygens_on_Si": 0.29, "share_of_its_oxygens_on_Hf": 0.82}}, "Si_O_Si_bridges": 39, "oxygens_on_one_Si": 18, "O_O_bonds": 0}, "structure_from_the_learned_potentials": {"cell_angstrom": [10.5, 10.5, 29.0], "elements": "Si Si O O Si O O Si O Si Si Si O O O O Si Si O O O O Si O O O O O Si O Si O O O O O Si O Si O Si O O O O O O O O O Si O Si Si Si Si O Si O O O O O Si Si O O O O O O Si O Hf O Hf O O O O O O O O O Hf O Hf Hf O O O O O O Hf Hf O Hf Hf O O O O O O Hf Hf O Hf Hf Hf O O Hf O Hf O O Hf O Hf O O Hf Hf O Hf O O O O O O Hf O O O O Hf O Hf O O Ce O O O O O Mg O O O Mg O Ce Mg O Mg O Ce O Ce", "tags": "01100001000110100010110101011010010101101011100000010111000111101101010122212111112121121221121211112112222111212221222222221211222111221122111111111111111111111111", "positions_angstrom": [[4.136, 7.156, 6.404], [9.907, 5.813, 16.149], [7.428, 2.516, 11.183], [8.192, 3.64, 8.722], [0.783, 10.255, 6.056], [3.46, 0.611, 9.088], [5.888, 6.121, 8.623], [3.306, 7.291, 13.652], [10.328, 5.417, 8.001], [1.398, 2.364, 6.55], [1.23, 7.497, 5.975], [5.172, 5.243, 14.65], [7.467, 7.89, 10.865], [1.045, 3.868, 6.126], [6.319, 4.101, 14.408], [9.166, 0.664, 8.921], [3.33, 0.616, 7.481], [4.938, 7.411, 9.019], [4.396, 1.862, 17.265], [4.761, 0.127, 6.941], [5.965, 4.735, 17.624], [8.507, 4.98, 16.4], [5.347, 4.935, 7.6], [6.724, 2.144, 18.749], [4.253, 4.158, 8.51], [9.674, 10.32, 17.626], [7.31, 9.97, 7.157], [1.35, 6.522, 9.942], [9.047, 7.922, 10.984], [4.71, 5.647, 6.285], [8.482, 3.379, 10.292], [0.608, 2.029, 7.93], [0.932, 1.259, 5.42], [0.986, 0.577, 10.126], [3.703, 7.352, 7.963], [2.498, 2.714, 10.104], [5.804, 9.42, 7.225], [4.991, 2.895, 10.641], [9.702, 5.21, 12.17], [8.168, 1.87, 6.776], [10.441, 1.533, 9.312], [9.794, 10.191, 6.652], [8.854, 9.944, 15.32], [5.862, 0.331, 11.183], [2.226, 6.919, 12.461], [0.265, 6.257, 5.532], [1.03, 7.616, 7.604], [5.348, 8.243, 6.157], [2.071, 10.156, 7.074], [5.714, 8.797, 8.729], [7.937, 3.423, 7.149], [9.938, 2.635, 10.359], [8.584, 0.428, 7.399], [2.554, 1.11, 10.331], [3.777, 3.737, 10.009], [1.947, 5.838, 11.287], [6.418, 3.913, 6.972], [10.377, 4.962, 6.439], [2.784, 7.264, 5.547], [3.271, 4.995, 10.882], [4.57, 7.501, 10.571], [4.056, 6.325, 17.719], [8.57, 5.154, 19.195], [0.256, 6.779, 8.77], [5.933, 1.905, 11.514], [4.509, 6.138, 13.457], [2.973, 2.084, 6.851], [9.591, 7.615, 9.489], [0.846, 8.879, 5.205], [8.871, 2.49, 17.286], [8.918, 4.305, 6.194], [5.638, 6.27, 17.239], [3.767, 0.413, 23.731], [10.387, 7.411, 22.268], [6.253, 2.162, 21.968], [7.666, 3.911, 18.134], [6.25, 5.661, 21.975], [0.019, 6.443, 17.531], [5.329, 1.953, 13.04], [2.716, 0.512, 11.814], [5.013, 0.069, 14.931], [6.512, 7.411, 17.922], [1.002, 9.159, 21.975], [2.12, 9.819, 16.272], [0.999, 5.662, 21.981], [7.745, 0.759, 17.678], [9.22, 4.423, 13.461], [2.474, 2.162, 23.36], [3.809, 5.562, 19.632], [9.015, 3.91, 23.736], [8.976, 2.167, 21.772], [0.441, 4.585, 15.764], [9.671, 9.213, 11.752], [3.729, 2.168, 21.776], [0.516, 9.72, 13.987], [10.386, 3.911, 22.264], [9.807, 9.378, 19.447], [0.757, 4.883, 11.857], [9.315, 8.576, 13.896], [4.01, 0.016, 16.648], [6.252, 9.16, 21.972], [4.978, 3.94, 20.142], [6.148, 10.059, 17.188], [3.727, 9.159, 21.779], [3.765, 3.911, 23.734], [8.973, 5.66, 21.779], [2.473, 5.66, 23.364], [0.276, 0.171, 15.891], [0.284, 3.821, 20.098], [4.528, 2.11, 19.354], [2.472, 9.16, 23.363], [5.878, 8.942, 19.077], [9.015, 0.414, 23.726], [9.014, 7.411, 23.738], [7.722, 9.16, 23.36], [5.167, 0.233, 20.054], [10.39, 0.412, 22.259], [6.574, 3.91, 23.785], [3.724, 5.66, 21.778], [7.724, 2.162, 23.356], [3.764, 7.41, 23.732], [5.14, 0.412, 22.261], [6.576, 0.413, 23.785], [1.324, 3.91, 23.791], [1.238, 2.148, 19.405], [7.722, 5.66, 23.362], [2.801, 3.48, 18.77], [10.433, 5.72, 19.491], [1.327, 0.412, 23.786], [1.324, 7.413, 23.795], [6.574, 7.412, 23.788], [10.068, 7.508, 20.198], [0.025, 0.565, 20.141], [3.956, 9.105, 18.162], [5.136, 3.911, 22.26], [8.976, 9.157, 21.777], [1.982, 6.185, 19.299], [7.292, 8.812, 13.564], [1.002, 2.163, 21.972], [5.136, 7.409, 22.262], [1.296, 8.889, 18.812], [5.251, 2.383, 14.984], [4.902, 7.35, 20.116], [1.12, 1.753, 17.426], [5.821, 8.742, 11.852], [7.777, 9.776, 19.209], [4.059, 4.185, 15.3], [9.747, 7.026, 15.09], [2.714, 7.24, 15.159], [0.139, 1.922, 14.978], [2.9, 9.561, 19.932], [2.793, 0.969, 19.583], [5.706, 6.413, 15.636], [3.164, 1.684, 14.991], [0.853, 10.159, 12.091], [9.502, 6.854, 12.214], [2.162, 3.191, 16.246], [6.853, 9.969, 15.143], [7.046, 1.633, 15.66], [3.692, 0.292, 13.486], [3.92, 8.75, 13.234], [2.158, 7.681, 17.312], [8.725, 4.832, 10.931], [8.87, 3.126, 15.075]]}, "structure_after_r2SCAN": {"cell_angstrom": [10.5, 10.5, 29.0], "elements": "Si Si O O Si O O Si O Si Si Si O O O O Si Si O O O O Si O O O O O Si O Si O O O O O Si O Si O Si O O O O O O O O O Si O Si Si Si Si O Si O O O O O Si Si O O O O O O Si O Hf O Hf O O O O O O O O O Hf O Hf Hf O O O O O O Hf Hf O Hf Hf O O O O O O Hf Hf O Hf Hf Hf O O Hf O Hf O O Hf O Hf O O Hf Hf O Hf O O O O O O Hf O O O O Hf O Hf O O Ce O O O O O Mg O O O Mg O Ce Mg O Mg O Ce O Ce", "tags": "01100001000110100010110101011010010101101011100000010111000111101101010122212111112121121221121211112112222111212221222222221211222111221122111111111111111111111111", "positions_angstrom": [[4.136, 7.156, 6.404], [10.074, 6.168, 15.953], [7.564, 2.779, 11.242], [8.192, 3.64, 8.722], [0.783, 10.255, 6.056], [3.46, 0.611, 9.088], [5.888, 6.121, 8.623], [3.506, 7.498, 13.474], [10.328, 5.417, 8.001], [1.398, 2.364, 6.55], [1.23, 7.497, 5.975], [5.425, 5.484, 14.423], [7.567, 8.02, 10.874], [1.045, 3.868, 6.126], [6.469, 4.273, 14.14], [9.166, 0.664, 8.921], [3.33, 0.616, 7.481], [4.938, 7.411, 9.019], [4.902, 2.344, 16.997], [4.761, 0.127, 6.941], [6.377, 5.283, 17.591], [8.725, 5.293, 16.286], [5.347, 4.935, 7.6], [7.299, 2.356, 18.459], [4.253, 4.158, 8.51], [10.334, 10.713, 17.441], [7.31, 9.97, 7.157], [1.369, 6.493, 9.91], [9.15, 8.084, 10.978], [4.71, 5.647, 6.285], [8.619, 3.522, 10.265], [0.608, 2.029, 7.93], [0.932, 1.259, 5.42], [1.04, 0.626, 10.131], [3.703, 7.352, 7.963], [2.578, 2.774, 10.134], [5.804, 9.42, 7.225], [5.096, 3.052, 10.677], [9.83, 5.408, 12.07], [8.168, 1.87, 6.776], [10.451, 1.527, 9.312], [9.794, 10.191, 6.652], [9.023, 10.444, 15.337], [6.104, 0.544, 10.889], [2.389, 7.186, 12.294], [0.265, 6.257, 5.532], [1.03, 7.616, 7.604], [5.348, 8.243, 6.157], [2.071, 10.156, 7.074], [5.714, 8.797, 8.729], [7.937, 3.423, 7.149], [10.011, 2.674, 10.336], [8.584, 0.428, 7.399], [2.608, 1.174, 10.326], [3.842, 3.805, 10.038], [2.056, 5.968, 11.273], [6.418, 3.913, 6.972], [10.377, 4.962, 6.439], [2.784, 7.264, 5.547], [3.353, 5.084, 10.887], [4.621, 7.589, 10.574], [4.602, 6.804, 17.401], [9.2, 5.297, 19.01], [0.256, 6.779, 8.77], [6.105, 2.053, 11.462], [4.685, 6.347, 13.251], [2.973, 2.084, 6.851], [9.678, 7.734, 9.482], [0.846, 8.879, 5.205], [9.265, 2.825, 16.995], [8.918, 4.305, 6.194], [6.165, 6.734, 16.884], [4.713, 0.711, 23.417], [11.333, 7.709, 21.953], [7.199, 2.46, 21.653], [8.024, 4.235, 18.031], [7.197, 5.959, 21.66], [0.492, 6.593, 17.256], [5.565, 1.906, 12.98], [2.854, 0.55, 11.777], [5.064, 0.46, 15.032], [7.083, 7.92, 17.384], [1.948, 9.458, 21.661], [2.546, 10.226, 16.114], [1.946, 5.96, 21.667], [8.318, 0.967, 17.347], [9.1, 4.631, 13.231], [3.42, 2.46, 23.045], [4.61, 5.74, 19.27], [9.962, 4.208, 23.422], [9.922, 2.465, 21.458], [0.481, 5.031, 15.174], [9.748, 9.406, 11.722], [4.675, 2.466, 21.461], [0.67, 9.986, 13.91], [11.333, 4.209, 21.95], [10.452, 9.708, 19.266], [0.917, 5.051, 12.008], [9.347, 9.016, 13.912], [4.303, 0.412, 16.917], [7.198, 9.458, 21.658], [6.07, 4.266, 19.838], [6.533, 10.486, 17.086], [4.674, 9.457, 21.465], [4.711, 4.209, 23.42], [9.92, 5.958, 21.465], [3.419, 5.958, 23.05], [0.74, 0.547, 15.697], [1.029, 4.109, 19.805], [5.322, 2.444, 19.176], [3.419, 9.458, 23.048], [6.492, 9.246, 18.858], [9.962, 0.712, 23.412], [9.96, 7.709, 23.423], [8.668, 9.458, 23.046], [5.926, 0.558, 19.817], [11.336, 0.71, 21.945], [7.52, 4.208, 23.471], [4.67, 5.958, 21.463], [8.67, 2.46, 23.042], [4.71, 7.708, 23.418], [6.086, 0.71, 21.947], [7.523, 0.711, 23.471], [2.27, 4.208, 23.477], [2.045, 2.519, 19.126], [8.668, 5.958, 23.048], [3.684, 3.821, 19.049], [11.027, 5.972, 19.258], [2.273, 0.71, 23.471], [2.27, 7.711, 23.481], [7.52, 7.71, 23.474], [10.822, 7.81, 19.898], [0.935, 0.832, 19.857], [4.476, 9.3, 18.12], [6.082, 4.209, 21.946], [9.922, 9.455, 21.463], [2.663, 6.401, 18.938], [7.383, 9.284, 13.471], [1.948, 2.461, 21.658], [6.083, 7.707, 21.947], [1.869, 9.197, 18.56], [5.404, 2.648, 14.935], [5.817, 7.542, 19.804], [1.728, 2.367, 17.158], [5.92, 9.019, 11.667], [8.432, 10.021, 18.893], [4.302, 4.567, 15.215], [9.746, 7.475, 15.067], [2.88, 7.391, 14.952], [0.457, 2.298, 14.763], [3.393, 9.84, 19.785], [3.569, 1.157, 18.964], [6.162, 6.644, 15.276], [3.293, 2.204, 14.501], [1.043, 10.161, 12.003], [9.649, 7.03, 12.158], [2.164, 3.66, 15.464], [6.918, 10.402, 15.045], [7.308, 1.984, 15.422], [3.87, 0.505, 13.488], [4.148, 8.971, 13.154], [2.676, 7.881, 17.16], [9.037, 5.018, 10.702], [8.984, 3.386, 14.893]]}, "run_times": ["melt and quench of 2 cells with the learned potential PET-MAD, 64 runs (164 atoms): 2,116 to 5,305 s each on 4 vCPUs (AMD EPYC, Intel Xeon).", "r²SCAN relaxation, 128 runs (164 atoms): 418 to 20,547 s each on 16 vCPUs (AMD EPYC, Intel Xeon).", "HSE06 single point, 4 runs (164 atoms): 503 to 865 s each on 16 vCPUs (AMD EPYC, Intel Xeon)."]}